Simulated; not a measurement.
{"formula": "SrAg2SiS4", "space_group": "I222", "property": "point defect", "of": {"defect": "Al on Si's site"}, "method": {"name": "r²SCAN supercell at one k-point, searched from several starting structures in PBEsol, corrected for its size, and set against HSE06's band edges", "program": "VASP 6.6.1, with our DFT code for the band edges and the permittivity, and pydefect 0.10.1 for the correction", "known_error": "Twenty-four acceptors' levels were 0.26 eV from measured ones on average, and mostly too deep; formation energies were 0.5 eV off for Schottky and Frenkel pairs, nearly all in halides, and a like calculation of neutral oxygen vacancies was 0.8 eV off."}, "notes": ["Charges from +1 to −1 were calculated, in a supercell of 48 atoms whose images lie 10.2 Å apart. There, at one mean-value k-point, away from Γ, VASP relaxed eight defect structures with PBEsol, and then, with r²SCAN, the best at each charge that the defect held. A relaxation stops, often at its first step in the second functional, once it is predicted to gain under 4 meV more in the first or 8 meV in the second, and that gain is counted. One that runs out of steps may have up to 50 meV left. The size correction (after Kumagai and Oba) uses a static permittivity of 10.4 to 14.7 by axis.", "Only the nearest neighbours are listed, so longer bonds may be left out.", "The remaining notes are on the crystal's structure and ground state.", "r²SCAN puts Cu's and Ag's filled d levels too high, so such a compound's gap is typically 0.6 to 1.1 eV too narrow, and can close."], "values": {"host_band_gap_eV": 1.71, "stable_charges": [0, -1], "transition_levels": [{"charges": "0/-1", "above_valence_band_eV": 0.04, "below_conduction_band_eV": 1.67, "kind": "shallow acceptor"}], "formation_energy_with_fermi_level_at_valence_band_top_eV": {"0": 0.04, "-1": 0.07}, "formation_energy_with_fermi_level_in_mid_gap_eV": -0.78, "growth_for_these_energies": {"favours_the_defect": "most", "chemical_potentials_from_elements_at_0_K_eV": {"Al": -3.44, "Si": -2.76}, "in_equilibrium_with": ["solid Ag₈SiS₆ from the Materials Project", "solid Sr₂SiS₄ from the Materials Project", "solid AgS₂ (structure by analogy)", "solid SrAl₂S₄ from the Materials Project"]}}, "structure": {"cell": {"a": 6.747, "b": 6.841, "c": 7.626}, "sites": [["Ag", "4i", 0, 0, 0.2966], ["Sr", "2b", 0.5, 0, 0], ["Si", "2d", 0, 0.5, 0], ["S", "8k", 0.1827, 0.3164, 0.8422]], "relaxed_in": "r²SCAN", "starting_structure": "a calculated one, made by putting other elements into a structure from the Materials Project or the Crystallography Open Database and relaxing it with the learned potential PET-OMat"}, "ground_state": {"method": "r²SCAN", "program": "our DFT code", "energy_above_hull_meV_per_atom": 0, "magnetic_order": "none"}, "notes_on_the_results": {"notes": ["Aligned by the mean electrostatic potential, HSE06's valence-band top lies 0.43 eV below r²SCAN's, and its conduction-band bottom 0.15 eV above r²SCAN's, whose gap is 1.13 eV with the supercell's settings. Unless it is said below, a deep level stays put while those edges move, so its depth changes by that edge's shift.", "The level (0/−1) is shallow: no deeper state of its hole was found by a search that began in PBEsol, and a hydrogen-like model with a calculated band mass of 0.43 free-electron masses binds it by roughly 0.04 eV.", "At a charge of −1, it has 4 S at 2.24 Å, where Si had 4 S at 2.13 Å.", "With the Fermi level less than 1.63 eV below the conduction-band bottom its energy is below zero, so it would form until it had pushed the Fermi level back."]}, "run_times": {"this_property": ["Our DFT code, r²SCAN single point (8 atoms, 4×4×4 k-mesh): 5 s on 4 vCPUs (AMD EPYC).", "Our DFT code, HSE06 single point (8 atoms, 96 k-points): 4.3 min on 16 vCPUs (AMD EPYC).", "Our DFT code, r²SCAN single point with band energies (8 atoms, 108 k-points, bands at 4 k-points): 11 s on 4 vCPUs (AMD EPYC).", "Our DFT code, r²SCAN DFPT Γ-point phonons, permittivity and Born charges with their ground state (8 atoms, 96 k-points, further k-points of its own for the field's response): 96 s on 4 vCPUs (Intel Xeon Platinum 8488C).", "pydefect, finite-size charge corrections, 7 runs: 2 to 3 s each on 4 vCPUs (AMD EPYC), summing to 16 s.", "Its runs, timed or not, include those on the perfect crystal, and any on an element, but not those behind its hull of competing phases."]}}